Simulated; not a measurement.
{"formula": "Mg6RhAg2", "space_group": "P-3m1", "property": "optical response and colour of a metal", "method": {"name": "r²SCAN", "program": "dft", "known_error": "In our tests on 21 metals, its reflectance near 633 nm missed the measured one by 4 percentage points in the median, but by 19 to 28 in copper, TiN and AuAl₂, and in an earlier test by 38 in VN."}, "notes": ["The spectrum is that of independent particles, without local fields or spin–orbit coupling. The free electrons' damping isn't calculated, but taken as 0.1 eV. The transitions between bands are smeared by 0.1 eV, and their lifetimes, which would smooth peaks and dips, are left out.", "A reflectance is a flat surface's at normal incidence, and the colour is that of its mirror reflection in daylight. They and ε are means over polarisations. The film is free-standing and has that mean ε, and the sunlight is AM1.5G. The sphere is far smaller than the wavelength, and a value for a range is a mean over photon energy. The dip is the lowest clear local minimum from 390 to 750 nm, and its place is only rough.", "r²SCAN puts the filled d bands of Ag too high, so any transitions from them begin too low, in a true metal by some tenths of an eV.", "The lowest plasmon is taken as the first energy at which ε₁ rises through zero with an ε₂ under 2, or under 5 if that zero is sharp. The strongest peak of energy loss can lie far higher. Over 8 eV ε₁ often grazes zero, so the plasmon can be many eV wide, and another zero could have counted. Its energy hasn't been tested against measurement."], "values": {"unscreened_plasma_energy_of_free_electrons_eV": 6.51, "least_unscreened_plasma_energy_over_polarisations_eV": 6.22, "polarisation_of_plasmon_and_onset": "none, as they are those of the mean ε", "lowest_plasmon_eV": 10.72, "interband_onset_eV": null, "reflectance_percent": {"450 nm": 72, "550 nm": 71, "633 nm": 70, "650 nm": 69}, "permittivity_at_633_nm": {"ε1": -15, "ε2": 22}, "dip_in_reflectance": {"wavelength_nm": 740, "reflectance_percent": 63}, "interband_ε2": {"0.5 eV": 81, "0.75 eV": 39, "1 eV": 20, "1.25 eV": 16, "1.5 eV": 17, "2 eV": 20, "3 eV": 6.7, "5 eV": 2.5}, "plasmonic_quality_−ε1/ε2_at_633_nm": 0.69, "colour_CIELAB": {"L*": 88, "a*": 0, "b*": -1, "C*": 1}, "sunlight_absorbed_by_an_opaque_piece_percent": 25, "daylight_through_a_10_nm_film_percent": 22, "width_of_hyperbolic_range_eV": 0.0, "absorption_of_a_small_sphere_in_water_um2_per_um3": {"400 to 700 nm": 15, "700 to 1350 nm": 4.6}, "mean_interband_ε2_from_800_to_2500_nm": 30}, "structure": {"cell": {"a": 4.678, "c": 8.696}, "sites": [["Mg", "2c", 0, 0, 0.3009], ["Mg", "2d", "1/3", "2/3", 0.0874], ["Mg", "2d", "1/3", "2/3", 0.4431], ["Rh", "1a", 0, 0, 0], ["Ag", "2d", "1/3", "2/3", 0.7693]], "relaxed_in": "r²SCAN", "starting_structure": "a calculated one from the Alexandria database"}, "ground_state": {"method": "r²SCAN", "program": "dft", "energy_above_hull_meV_per_atom": 65, "magnetic_order": "none"}, "notes_on_the_results": {"notes": ["The free electrons' plasma energy is 6.51 eV (6.6 across c and 6.2 along c). With the transitions between bands, the lowest plasmon lies at 10.72 eV, where the mean ε₁ rises through zero and ε₂, with the free electrons' part, is 0.90.", "Up to 8 eV, the mean ε₂ of the transitions between bands has a local peak of 24 at 1.8 eV. It is already over 1 at 0.3 eV, the lowest energy that is looked at, so no onset is given. A clear window, in which it stays under 1 just above the plasmon, is looked for only where the plasmon lies under 5 eV.", "At 633 nm, depending on the polarisation, it reflects 72% across c and 67% along c, a contrast of 5 points.", "Between 0.5 and 5 eV, a small sphere of it in water absorbs with its most prominent peak at 1.60 eV, where its cross-section for each volume is 8.4 μm² per μm³ and ε is −6.0 + 14i for the polarisation that absorbs most. By 5 eV that cross-section has risen further, to 201. The sphere's plasmon needs ε₁ near −3.5 and a small ε₂."]}, "run_times": {"this_property": ["r²SCAN single point with independent-particle optics (9 atoms, 405 k-points, 114 bands, k·p interpolation between the k-points): 51 s on 4 vCPUs (AMD EPYC)."]}}